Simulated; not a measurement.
{"formula": "La2Co3CuGe4", "space_group": "P-4m2", "property": "electric field gradients and quadrupole couplings", "method": {"name": "r²SCAN", "program": "dft", "known_error": "In our tests on 74 crystals, none a known magnet or with a U, 83 quadrupole couplings lay typically 10% from the measured ones, but small ones can be far off, and in four salts with nearly degenerate d orbitals Fe's Mössbauer splittings were mostly 1.6 to 3 times too large."}, "notes": ["The gradients are for atoms at rest. Vzz is the tensor's principal value of largest size. A coupling is the size of eQVzz/h, for the isotope's tabulated quadrupole moment Q (Stone, IAEA, INDC(NDS)-0833, 2021). A site's number counts its element's sites in the structure's order.", "The gradients are those of the magnetic state, whose order, uneven filling of the orbitals or slight distortion can give a site a gradient or an asymmetry that the structure's symmetry forbids. Where it makes a site's atoms differ, the largest is given. An NQR line leaves out the hyperfine field of that order, which would split it.", "The remaining notes are on the crystal's structure and ground state.", "r²SCAN puts the magnetic metals Cr, Fe and Co too low in energy beside many of their compounds, so one that has been made can seem unstable, most of all where that element is among its competing phases.", "r²SCAN can give a metal moments that are too large, or that the real one lacks, and can choose the wrong order."], "caution": "Some of these results are doubtful; see the notes after them.", "values": {"sites": {"La": {"Vzz_1e21_V_per_m2": 1.93, "asymmetry": 0.97, "isotope": "139La", "quadrupole_coupling_size_MHz": 9.59, "highest_NQR_line_MHz": 1.85}, "Co1": {"Vzz_1e21_V_per_m2": 3.65, "asymmetry": 0.98, "isotope": "59Co", "quadrupole_coupling_size_MHz": 37.1, "highest_NQR_line_MHz": 7.12}, "Co2": {"Vzz_1e21_V_per_m2": 3.47, "asymmetry": 0.97, "isotope": "59Co", "quadrupole_coupling_size_MHz": 35.2, "highest_NQR_line_MHz": 6.78}, "Co3": {"Vzz_1e21_V_per_m2": -5.23, "asymmetry": 0.23, "isotope": "59Co", "quadrupole_coupling_size_MHz": 53.1, "highest_NQR_line_MHz": 11.3}, "Cu": {"Vzz_1e21_V_per_m2": 0.36, "asymmetry": 0.01, "Vzz_axis": "at right angles to c", "isotope": "63Cu", "quadrupole_coupling_size_MHz": 1.93, "highest_NQR_line_MHz": 0.963}, "Ge1": {"Vzz_1e21_V_per_m2": 8.92, "asymmetry": 0.2, "isotope": "73Ge", "quadrupole_coupling_size_MHz": 42.3, "highest_NQR_line_MHz": 7.02}, "Ge2": {"Vzz_1e21_V_per_m2": 10.1, "asymmetry": 0.1, "isotope": "73Ge", "quadrupole_coupling_size_MHz": 48.0, "highest_NQR_line_MHz": 8.0}}}, "structure": {"cell": {"a": 4.162, "c": 10.164}, "sites": [["La", "2g", 0, 0.5, 0.2452], ["Co", "1a", 0, 0, 0], ["Co", "1b", 0.5, 0.5, 0], ["Co", "1c", 0.5, 0.5, 0.5], ["Cu", "1d", 0, 0, 0.5], ["Ge", "2g", 0, 0.5, 0.6223], ["Ge", "2g", 0, 0.5, 0.8885]], "relaxed_in": "r²SCAN", "starting_structure": "a calculated one, made by putting other elements into a structure from the Materials Project or the Crystallography Open Database and relaxing it with the learned potential PET-OMat"}, "ground_state": {"method": "r²SCAN", "program": "dft", "energy_above_hull_meV_per_atom": 11, "magnetic_order": "antiferromagnetic"}, "notes_on_the_results": {"notes": ["By Löwdin's projections, Cu's d orbitals hold 9.68 electrons, and dxy + dx²−y² − (dxz + dyz)/2 − dz² is +0.01, with z along the axis of Vzz. These counts move charge from anions to cations, so they compare only between sites with like neighbours, and to about 0.03 electron. A positive imbalance makes Vzz more positive, but uneven p orbitals, which aren't counted, often outweigh it.", "At La, Co1, Co2, Co3, Ge1 and Ge2, a coarser mesh of k-points may change the gradient by up to a quarter, or by 0.04 × 10²¹ V/m² where it is small.", "Where the asymmetry is near 1, Vzz's sign and axis say little.", "The remaining notes are on the crystal's structure and ground state.", "In its magnetic order, a distortion strains the crystal by up to 0.6%, which is averaged out in the structure that is given."]}, "run_times": {"this_property": ["r²SCAN single point with electric field gradients, 2 runs (20 atoms, spin-polarised): 6.9 min (540 k-points) and 7.6 min (280 k-points) on 16 vCPUs (Intel Xeon).", "r²SCAN single point (20 atoms, 288 k-points, spin-polarised): 3.4 min on 16 vCPUs (AMD EPYC).", "Together these used 4.8 vCPU-hours."]}}